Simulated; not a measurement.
{"formula": "LaCu3Pd4O12", "space_group": "Im-3", "property": "magnetic moments under pressure", "method": {"name": "r²SCAN, from cells of slightly less and more volume with the shape and atoms relaxed, at 0 K", "program": "dft", "known_error": "In our tests of r²SCAN on three strongly magnetic metals, the net moment's fall with pressure was within 12% of the measured one in two of them, but three times too small in YFe₂, and in 29 crystals whose d ln m/d ln V was 1 or more, another meta-GGA found no magnetic order in half, and typically differed by a factor of two in the rest."}, "notes": ["The remaining notes are on the crystal's structure and ground state.", "r²SCAN binds monovalent Cu in oxides too weakly against divalent Cu and the metal, by about 0.1 eV for each Cu atom in our test against measurement. So it makes Cu₂O unstable against CuO and Cu, though the real one is stable.", "Without a U, r²SCAN can turn an insulating oxide or halide with moments into a metal.", "r²SCAN can give a metal moments that are too large, or that the real one lacks, and can choose the wrong order."], "caution": "The crystal's structure or ground state is in some doubt; see the notes after the results.", "structure": {"cell": {"a": 7.537}, "sites": [["La", "2a", 0, 0, 0], ["Cu", "6b", 0, 0.5, 0.5], ["Pd", "8c", 0.25, 0.25, 0.25], ["O", "24g", 0, 0.1683, 0.3082]], "relaxed_in": "r²SCAN", "starting_structure": "a calculated one from the Alexandria database"}, "values": {"log_moment_slope_with_log_volume": 0.11, "hydrostatic_bulk_modulus_GPa": 209}, "ground_state": {"method": "r²SCAN", "program": "dft", "energy_above_hull_meV_per_atom": 3, "magnetic_order": "ferromagnetic", "kind_of_order_is_decided_in_this_method": false}, "notes_on_the_results": {"notes": ["With 2% less and more volume (steps of 0.02 in ln V), and the shape and atoms relaxed, in the same magnetic order, the pressure changes by +4.38 and −3.97 GPa, which is a bulk modulus of 209 GPa.", "The integral of the spin density's size, which is 0.18 μB per atom, changes by −0.23% when squeezed and by +0.21% when stretched, so d ln m/d ln V is 0.11. The net moment changes by −0.007 and +0.006 μB per formula unit.", "The remaining notes are on the crystal's structure and ground state.", "The magnetic order is undecided, since the lowest states are too close to rank with confidence."]}, "run_times": {"this_property": ["r²SCAN relaxation in a fixed cell, 3 runs (20 atoms, 8×8×8 k-mesh, spin-polarised): from 21 s (3 steps) to 34 s (4 steps) on 16 vCPUs (AMD EPYC), summing to 85 s."]}}